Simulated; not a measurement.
{"formula": "HfMn2", "space_group": "P6_3/mmc", "property": "relaxed structure and ground state", "method": {"name": "BEEF-vdW", "program": "VASP 6.6.1", "in_general": "The crystal is relaxed with density functional theory in VASP, a plane-wave PAW code, using BEEF-vdW, a nonlocal van der Waals functional that was trained on molecules, solids and surfaces, with spin. DFT starts from a learned potential's guess (PET-MAD or PET-OMat) where that lies near the starting structure, and from the starting structure too where the guess goes far. A few collinear magnetic orders are tried wherever a moment survives, and the relaxation keeps the starting symmetry unless such an order lowers it. All this is at 0 K, for perfectly ordered crystals, without zero-point energy, spin–orbit coupling or a Hubbard U. VASP gives the energies, forces and stresses, and our own optimiser moves the atoms and the cell, with the stress corrected for the finite cutoff."}, "values": {"volume_Å3_per_atom": 14.54, "density_g_per_cm3": 10.98, "formation_energy_eV_per_atom": -0.254, "band_gap_eV": 0.0, "magnetic_order": "antiferromagnetic", "net_spin_moment_μB_per_formula_unit": 0.0, "largest_atomic_spin_moment_μB": 1.62}, "structure": {"cell": {"a": 4.982, "c": 8.115}, "sites": [["Hf", "4f", "1/3", "2/3", 0.0633], ["Mn", "2a", 0, 0, 0], ["Mn", "6h", 0.8289, 0.6578, 0.25]], "relaxed_in": "BEEF-vdW", "starting_structure": "a measured one from the Crystallography Open Database", "before_relaxation": {"space_group": "P6_3/mmc", "cell": {"a": 4.995, "c": 8.213}, "sites": [["Hf", "4f", "1/3", "2/3", 0.063], ["Mn", "2a", 0, 0, 0], ["Mn", "6h", 0.833, 0.666, 0.25]]}}, "measured": ["Measured at an unlisted temperature: a = 4.995 Å and c = 8.213 Å (Wernick and Haszko, Journal of Physics and Chemistry of Solids 18, 207, 1961; COD 1523075). The relaxed volume is 1.7% smaller. In the measured cell, the relaxed fractional coordinates put every atom within 0.04 Å of its measured place."], "notes_on_the_results": {"notes": ["Relaxed HfMn₂: space group P6_3/mmc, 12 atoms in the primitive cell, 14.54 Å³ per atom, 10.98 g/cm³", "Neighbours: Hf has 12 Mn (3 at 2.90 and 9 at 2.92 Å) and 4 Hf (1 at 3.03 and 3 at 3.05 Å). Mn1 has 6 Mn at 2.51 Å and 6 Hf at 2.92 Å [icosahedron]. Mn2 has 6 Mn (2 at 2.42, 2 at 2.51 and 2 at 2.56 Å) and 6 Hf (2 at 2.90 and 4 at 2.92 Å) [icosahedron].", "Formation energy: −0.254 eV per atom, from hcp Hf (space group P6_3/mmc) and α-Mn (space group I-43m, taken as ferrimagnetic, unlike the real metal).", "Magnetism: undecided, since the lowest states are too close to rank with confidence. One has a net moment of 1.3 μB per formula unit, and the results here are for another, which is antiferromagnetic, with no net moment. Spins are opposed in 2/3 of the Mn2–Mn2 pairs at 2.42 Å and in all of the Mn1–Mn2 pairs at 2.51 Å. The moments within atomic spheres, whose radii are about 0.4 of each atom's shortest bond and so grow with it, are Hf ±0.06; Mn1 ±1.62; Mn2 ±1.59 and ±1.38 μB.", "This is the lowest state found from 29 collinear starts (one more did not converge). On the structure relaxed from parallel spins, rougher runs with fewer k-points give the states these energies in meV per Mn, by the share of pairs that are opposed: this order (2/3 of Mn2–Mn2 at 2.46 Å, all of Mn1–Mn2 at 2.48 Å and none of Mn2–Mn2 at 4.25 Å), −1.8; none of Mn2–Mn2 at 2.46 Å, all of Mn1–Mn2 at 2.48 Å and none of Mn2–Mn2 at 4.25 Å, 0; 1/3 of Mn2–Mn2 at 2.46 Å, 5/6 of Mn1–Mn2 at 2.48 Å and 1/3 of Mn2–Mn2 at 4.25 Å, +6.7. With each relaxed and with the full k-points, this state lies 14.2 meV per Mn below the state that parallel spins led to. Some spins of a parallel start turned over by themselves, so there is no relaxed parallel state to compare with. The list leaves out further states, from +7.3 up.", "This order strains the crystal by up to 1.4% and shifts atoms by up to 0.02 Å, which is averaged out in the structure above.", "Band gap (BEEF-vdW): none, so it is a metal. The density of states at the Fermi level, averaged over about 0.1 eV, is 0.99 per eV per atom."]}, "run_times": {"this_calculation": ["VASP, BEEF-vdW single point, 31 runs (12 atoms): from 86 s (196 k-points, light settings) to 92 min (196 k-points, spin-polarised, light settings) on 16 vCPUs, summing to 7.9 h.", "VASP, BEEF-vdW single point, 6 runs (24 atoms, spin-polarised): from 8.3 min to 2.6 h (both of those: 96 k-points, light settings) on 32 vCPUs, summing to 4.7 h.", "The learned potential PET-OMat, finite-difference Hessian to precondition DFT's relaxation, 6 runs: from 10 s to 14 s (both of those: 12 atoms) on 4 vCPUs (AMD EPYC), summing to 73 s.", "VASP, BEEF-vdW relaxation, 3 runs (12 atoms, 144 k-points, spin-polarised): from 22 min (5 steps) to 57 min (7 steps) on 16 vCPUs, summing to 2.1 h.", "VASP, BEEF-vdW relaxation, 3 runs (24 atoms, spin-polarised): from 41 min (60 k-points, 6 steps) to 86 min (54 k-points, 10 steps) on 32 vCPUs, summing to 3.1 h.", "VASP, BEEF-vdW single point, with its SCF unconverged, 2 runs (24 atoms, 96 k-points, spin-polarised, light settings): 3.9 to 4.0 h each on 32 vCPUs (AMD EPYC).", "VASP, check of an input that wasn't run, unfinished: 2 s on 32 vCPUs (AMD EPYC).", "VASP, BEEF-vdW single point with band energies (24 atoms, 144 k-points, bands at 87 k-points, spin-polarised): 55 min on 32 vCPUs (Intel Xeon).", "Together these used 691 vCPU-hours."]}}